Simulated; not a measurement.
{"formula": "HgZnPdF6", "space_group": "P-31c", "property": "refractive index and optical absorption", "method": {"name": "r²SCAN by independent particles, moved to HSE06's gap, without excitons, local fields, phonons or spin–orbit coupling", "program": "dft", "known_error": "We have no test on magnets, and in our tests on 54 other crystals with direct gaps over 1.2 eV, it missed the refractive index measured below the gap by 3% on average."}, "notes": ["In a magnet one shift for all transitions is crude, and those within an ion's own shell, which colour many such crystals, are missing. If p, d or f levels of Hg form a band edge, spin–orbit coupling mixes them, which can brighten a weak or forbidden transition, though not one that parity forbids.", "Spin–orbit coupling, which is left out, may change the gap and this spectrum.", "The onsets share the error of HSE06's gap. In our one test on a magnet of a 4d or 5d metal HSE06's gap was about 2 eV wider than the measured one, and in 44 magnetic insulators of 3d metals it missed by 0.7 eV on average.", "The remaining notes are on the crystal's structure and ground state.", "r²SCAN can choose the wrong magnetic order, or give one to a crystal that really has none."], "caution": "The crystal's structure or ground state is in some doubt; see the notes after the results.", "structure": {"cell": {"a": 5.497, "c": 9.576}, "sites": [["Hg", "2b", 0, 0, 0], ["Zn", "2c", "1/3", "2/3", 0.25], ["Pd", "2d", "2/3", "1/3", 0.25], ["F", "12i", 0.02, 0.36, 0.1349]], "relaxed_in": "r²SCAN", "starting_structure": "a calculated one from the Alexandria database"}, "values": {"refractive_index_at_long_wavelengths": 1.68, "electronic_permittivity": 2.84, "refractive_index_at_589_nm": 1.72, "refractive_index_at_589_nm_by_polarisation": {"across c": 1.73, "along c": 1.69}, "birefringence_at_long_wavelengths": 0.036, "birefringence_at_589_nm": 0.037, "abbe_number": 26, "onset_of_direct_absorption_at_1_per_μm_eV": 3.71, "onset_above_band_gap_eV": 0.54, "onset_of_direct_absorption_at_10_per_μm_eV": 4.88, "direct_absorption_at_589_nm_per_μm": 0, "efficiency_of_an_ideal_solar_cell_0.5_μm_thick_by_direct_absorption_percent": 0.8}, "ground_state": {"method": "r²SCAN", "program": "dft", "energy_above_hull_meV_per_atom": 38, "magnetic_order": "antiferromagnetic"}, "notes_on_the_results": {"notes": ["Every transition is moved up by 1.53 eV, which makes the least direct gap 3.19 eV, as in HSE06. That is also its band gap, to within 0.02 eV.", "The transition across r²SCAN's least direct gap, at Γ, is forbidden or nearly so: its Kane energy 2|p|²/m is under 0.01 eV. The first transition at that point whose mean Kane energy is 1 eV or more lies 2.51 eV higher.", "Direct absorption that is under 1 per μm, but can still matter in a thick piece, begins at the least direct gap of 3.19 eV.", "The polarisations' onsets lie close together: their spread, from where one reaches 1 per μm to where all do, is 0.02 eV.", "Up to 10 eV, the mean ε₂, smoothed by 0.1 eV, has peaks of 0.55 at 3.9 eV, 2.6 at 6.4 eV and 2.5 at 7.1 eV.", "Sunlight (AM1.5G) offers 1.1 mA/cm² above the band gap of 3.17 eV, of which a film 500 nm thick on a mirror, with no reflection at its front, absorbs 0.3. With only the radiative loss of a perfect absorber with that gap, a film's efficiency would be 0.8%.", "The remaining notes are on the crystal's structure and ground state.", "Without a U, the gap in r²SCAN of a compound with moments on an open d shell can be several times too narrow."]}, "run_times": {"this_property": ["HSE06 single point with band energies (18 atoms, 48 k-points, bands at 2 k-points, spin-polarised): 2.2 min on 16 vCPUs (Intel Xeon).", "r²SCAN single point with independent-particle optics (18 atoms, 196 k-points, 156 bands, k·p interpolation between the k-points, spin-polarised): 90 s on 16 vCPUs (Intel Xeon).", "r²SCAN single point with independent-particle optics (18 atoms, 196 k-points, 1 k-point for the optics, 36 empty bands, spin-polarised): 42 s on 16 vCPUs (Intel Xeon).", "Together these used 70 vCPU-minutes."]}}